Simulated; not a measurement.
{"series": "cyclo[C(CH(CH3)2)CHCHC(CH3)(O)CHCH]*, on the clean faces of conductors", "what_changes": "the face", "about": "These values are gathered from the members' own records, and the series may have further members that aren't given here. A pair of members is compared in the methods that have both. The methods disagree on it if two put it in opposite orders, each by more than any stated margin, and it's otherwise too close to tell if one is within that margin. Signs are counted likewise. A percentage is null where the mean size is within the margin. Agreement between methods doesn't show that they're right.", "quantities": [{"quantity": "the energy of 10 CH4(g) + H2O(g) → cyclo[C(CH(CH3)2)CHCHC(CH3)(O)CHCH]* + 14 H2(g), in eV", "methods_and_checks": ["Plane-wave PAW DFT. rev-vdW-DF2 made the structures and vibrations, from starts that learned potentials proposed, and r²SCAN+rVV10, optB88-vdW and RPBE are single points on those structures. optB88-vdW is close kin to rev-vdW-DF2, so their agreement shows little, and RPBE has no dispersion, so it binds large fragments too weakly. A star marks what is adsorbed. Each fragment is alone in its cell on a clean face, where a film that grows is crowded and rough. Energies are electronic, with no zero-point energy unless they say so. Against 9 binding energies of H, O and small molecules on Ru, Rh and Ir, derived from measurements, the mean absolute error was 0.33 eV (29% of the mean size) in rev-vdW-DF2, 0.49 (43%) in r²SCAN+rVV10, 0.33 (29%) in optB88-vdW and 0.29 (25%) in RPBE. In rev-vdW-DF2, all of them were too strong. RPBE's error is mostly that of NH₃ and two alkanes, which it binds too weakly or not at all. In rev-vdW-DF2, 7 differences between them of over 0.2 eV (0.61 on average) were 25% off, and 100% had the right sign. So rev-vdW-DF2 missed our pass mark (0.2 eV and 25%, with differences under 50% off and 85% right in sign). Trends between faces are barely tested. No measured case had a halogen, a precursor or a large ligand, or was on Mo or a compound."], "members": [{"member": "Ru(10-11)", "rev-vdW-DF2": 6.08, "r²SCAN+rVV10": 6.88, "optB88-vdW": 6.12, "RPBE": 10.25}, {"member": "Ru(10-15)", "rev-vdW-DF2": 6.3, "r²SCAN+rVV10": 7.08, "optB88-vdW": 6.33, "RPBE": 10.49}], "agreement": {"margin": 0.05, "all methods but RPBE": {"on_each_member's_sign": {"agree": 2, "disagree": 0}, "on_each_pair's_order": {"agree": 1, "disagree": 0}}, "all methods": {"on_each_member's_sign": {"agree": 2, "disagree": 0}, "on_each_pair's_order": {"agree": 1, "disagree": 0}}, "r²SCAN+rVV10 against rev-vdW-DF2": {"on_each_member's_sign": {"agree": 2, "disagree": 0}, "on_each_pair's_order": {"agree": 1, "disagree": 0}, "mean_difference": 0.79, "mean_absolute_difference_as_percent_of_the_mean_size": 12.8, "mean_absolute_difference_in_changes_between_members_as_percent_of_their_mean_size": 9.1}, "optB88-vdW against rev-vdW-DF2": {"on_each_member's_sign": {"agree": 2, "disagree": 0}, "on_each_pair's_order": {"agree": 1, "disagree": 0}, "mean_difference": 0.035, "mean_absolute_difference_as_percent_of_the_mean_size": 0.6, "mean_absolute_difference_in_changes_between_members_as_percent_of_their_mean_size": 4.5}, "RPBE against rev-vdW-DF2": {"on_each_member's_sign": {"agree": 2, "disagree": 0}, "on_each_pair's_order": {"agree": 1, "disagree": 0}, "mean_difference": 4.18, "mean_absolute_difference_as_percent_of_the_mean_size": 67.5, "mean_absolute_difference_in_changes_between_members_as_percent_of_their_mean_size": 9.1}}}]}